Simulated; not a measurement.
{"formula": "(NO2)PF6", "space_group": "Cmmm", "property": "spin–orbit splittings at the band edges", "method": {"name": "r²SCAN with spin–orbit coupling", "program": "dft", "known_error": "In our tests on 11 semiconductors with no atom heavier than tellurium, r²SCAN's split-off energies were typically 5% under the measured ones (in Carrier and Wei, arXiv:cond-mat/0403409), while its gaps are usually too narrow, and its spin splittings have had only one test against measurement (Sakano et al., arXiv:1205.3005)."}, "notes": ["The bands, and so the gap, were made self-consistent with spin–orbit coupling, with no atom moved.", "The crystal has an inversion, which with time reversal keeps every level twofold, so no band's spins are split.", "Coordinates of k are in the reciprocal axes of the conventional cell.", "The remaining notes are on the crystal's structure and ground state.", "In a crystal of molecules, the gap in r²SCAN+rVV10 was typically 35 to 45% narrower than by G₀W₀ in our tests."], "caution": "The crystal's structure or ground state is in some doubt; see the notes after the results.", "structure": {"cell": {"a": 6.431, "b": 6.746, "c": 5.205}, "sites": [["P", "2a", 0, 0, 0], ["N", "2c", 0.5, 0, 0.5], ["O", "4j", 0, 0.3348, 0.5], ["F", "4i", 0, 0.238, 0], ["F", "8o", 0.1775, 0, 0.2214]], "relaxed_in": "r²SCAN+rVV10", "starting_structure": "a calculated one, made by putting other elements into a structure from the Materials Project or the Crystallography Open Database and relaxing it with the learned potential PET-OMat"}, "values": {"r²SCAN_gap_without_the_coupling_eV": 3.76, "r²SCAN_gap_with_the_coupling_eV": 3.76, "valence_top_at": "zone-boundary point k = (0, 0, 0.5)", "conduction_bottom_at": "zone-boundary point k = (0, 1, 0.5)", "valence_spin_splitting_meV": 0, "valence_spin_splitting_coefficient_α_eV_Å": 0, "conduction_spin_splitting_meV": 0, "conduction_spin_splitting_coefficient_α_eV_Å": 0}, "ground_state": {"method": "r²SCAN+rVV10", "program": "dft", "energy_above_hull_meV_per_atom": 8, "magnetic_order": "none"}, "notes_on_the_results": {"notes": ["Without the coupling, neither edge is a threefold level that lies clear of the other bands, so no split-off energy is given.", "The remaining notes are on the crystal's structure and ground state.", "The crystal lies 8 meV per atom above another structure of this formula, one from OQMD in space group C2/m."]}, "run_times": {"this_property": ["r²SCAN single point (10 atoms, 96 k-points): 4 s on 4 vCPUs (AMD EPYC 9R45).", "r²SCAN single point (10 atoms, 320 k-points): 15 s on 4 vCPUs (Intel Xeon).", "r²SCAN single point with band energies, 2 runs (10 atoms, 96 k-points): 10 s (bands at 26 k-points) and 13 s (bands at 109 k-points) on 4 vCPUs (Intel Xeon).", "r²SCAN+SOC single point with band energies (10 atoms, 96 k-points, with a search for the band edges over many further k-points): 9 s on 16 vCPUs (Intel Xeon).", "Together these used 5.2 vCPU-minutes."]}}